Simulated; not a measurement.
{"formula": "C21H13CdNO4", "space_group": "P-1", "property": "surface energy and band edges", "of": {"face": "(1 -1 0)", "termination": "O (out of O2H), with 2 H at 0.98 Å, CH at 1.17 Å, OH (out of O2H) at 1.35 Å and H at 1.64 Å beneath it as cut"}, "method": {"name": "r²SCAN+rVV10 on a slab, with HSE06 for the band edges that are marked so", "program": "dft", "known_error": "In our tests on ten faces, ionisation energies were on average 0.4 eV off in HSE06 and 0.8 in r²SCAN, and up to 1.1 and 1.7 too low (MgO), and seven faces' affinities 0.3 and 0.4 eV off on average, and up to 0.9 and 1.2; the surface energy is untested."}, "notes": ["The band edges are the crystal's own, and leave out the face's states in the gap.", "The cut isn't flat, but goes round some atoms.", "The cut breaks 3.4 Cd–O (2.29 to 2.51 Å) bonds per nm², for the two new faces together.", "The slab is bare and stoichiometric. A learned potential (PET-OMat) chose its cut and starting positions, from which r²SCAN+rVV10 relaxed it, with its middle held. A reconstruction may have been missed.", "The remaining notes are on the crystal's structure and ground state.", "The gap in r²SCAN+rVV10 is typically 20 to 30% too narrow, by our tests."], "values": {"surface_energy_J_per_m2": 0.32, "ionisation_energy_eV": 6.51, "electron_affinity_eV": 3.61, "ionisation_energy_hse06_eV": 6.82, "electron_affinity_hse06_eV": 3.28, "gap_at_face_eV": 2.32, "filled_surface_states_above_valence_top_eV": 0.58, "tensile_surface_stress_averaged_over_directions_N_per_m": -0.3, "outer_atoms_move_out_from_slab_middle_A": {"O": -0.47}}, "structure": {"cell": {"a": 7.675, "b": 10.469, "c": 11.573, "alpha": 111.43, "beta": 94.89, "gamma": 106.32}, "sites": [["N", "2i", 0.1622, 0.3448, 0.1148], ["H", "2i", 0.0319, 0.327, 0.3797], ["H", "2i", 0.0654, 0.4766, 0.2534], ["H", "2i", 0.1093, 0.0973, 0.2994], ["H", "2i", 0.1701, 0.2544, 0.718], ["H", "2i", 0.209, 0.9236, 0.1279], ["H", "2i", 0.2861, 0.2551, 0.9052], ["H", "2i", 0.317, 0.8608, 0.9281], ["H", "2i", 0.3002, 0.7251, 0.7247], ["H", "2i", 0.3776, 0.1502, 0.5907], ["H", "2i", 0.3605, 0.0296, 0.8175], ["H", "2i", 0.3636, 0.7241, 0.517], ["H", "2i", 0.4176, 0.9618, 0.3989], ["H", "2i", 0.4781, 0.6183, 0.3228], ["Cd", "2i", 0.2576, 0.5198, 0.0392], ["C", "2i", 0.0509, 0.1654, 0.6512], ["C", "2i", 0.0786, 0.0581, 0.5446], ["C", "2i", 0.079, 0.2915, 0.2914], ["C", "2i", 0.0998, 0.3773, 0.221], ["C", "2i", 0.1224, 0.1662, 0.2476], ["C", "2i", 0.126, 0.8418, 0.33], ["C", "2i", 0.1586, 0.7267, 0.2201], ["C", "2i", 0.1841, 0.1254, 0.1325], ["C", "2i", 0.2039, 0.2193, 0.0676], ["C", "2i", 0.2263, 0.9959, 0.0793], ["C", "2i", 0.2584, 0.0627, 0.5225], ["C", "2i", 0.281, 0.9579, 0.4177], ["C", "2i", 0.2683, 0.1823, 0.9534], ["C", "2i", 0.2868, 0.9613, 0.9673], ["C", "2i", 0.309, 0.0559, 0.9047], ["C", "2i", 0.3678, 0.5508, 0.8345], ["C", "2i", 0.3615, 0.6497, 0.6665], ["C", "2i", 0.3968, 0.6489, 0.5522], ["C", "2i", 0.4067, 0.5516, 0.7113], ["C", "2i", 0.4778, 0.5499, 0.4777], ["C", "2i", 0.4853, 0.4542, 0.6403], ["O", "2i", 0.0245, 0.6323, 0.1317], ["O", "2i", 0.2824, 0.6302, 0.8955], ["O", "2i", 0.324, 0.7265, 0.2213], ["O", "2i", 0.4181, 0.4647, 0.8739]], "relaxed_in": "r²SCAN+rVV10", "starting_structure": "a measured one from the Crystallography Open Database", "slab": {"atoms": 240, "thickness_A": 20.7, "surface_cell": {"a": 11.57, "b": 11.11, "gamma": 66.2}}}, "ground_state": {"method": "r²SCAN+rVV10", "program": "dft", "energy_above_hull_meV_per_atom": 168, "magnetic_order": "none"}, "run_times": {"this_property": ["The learned potential PET-OMat, first guess at the structure, which DFT may not use (80 atoms): 76 s on 4 vCPUs (AMD EPYC).", "The learned potential PET-OMat, screening and relaxations of candidate slabs, 8 runs: from 9 s (at most 128 atoms) to 13 min (at most 200 atoms, 7 faces) on 16 vCPUs, summing to 41 min.", "r²SCAN+rVV10 relaxation in a fixed cell, 4 runs (4 k-points, cell with vacuum): from 83 s (160 atoms, 15 steps) to 11 min (240 atoms, 27 steps) on 16 vCPUs, summing to 19 min.", "r²SCAN+rVV10 single point, 25 runs: from 10 s (80 atoms, 16 k-points) to 21 min (240 atoms, 30 k-points, cell with vacuum) on 16 vCPUs, summing to 2.2 h.", "r²SCAN+rVV10 single point with band energies, 4 runs: from 18 s (80 atoms, 12 k-points, bands at 1 k-point) to 3.1 min (240 atoms, 4 k-points, bands at 14 k-points, cell with vacuum) on 16 vCPUs (Intel Xeon), summing to 6.4 min.", "HSE06 single point with band energies (80 atoms, 12 k-points, bands at 3 k-points): 2.2 min on 32 vCPUs (Intel Xeon).", "HSE06 single point, 2 runs (160 atoms, 4 k-points, cell with vacuum): 2.9 to 5.5 min each on 16 vCPUs.", "Together these used 56 vCPU-hours.", "These runs were for 8 cuts of its faces together."]}}